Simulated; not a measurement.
{"formula": "Lu2SiAt2", "space_group": "R-3m", "property": "spin–orbit splittings at the band edges", "method": {"name": "r²SCAN with spin–orbit coupling", "program": "dft", "known_error": "In our tests on 11 semiconductors with no atom heavier than tellurium, r²SCAN's split-off energies were typically 5% under the measured ones (in Carrier and Wei, arXiv:cond-mat/0403409), while its gaps are usually too narrow, and its spin splittings have had only one test against measurement (Sakano et al., arXiv:1205.3005)."}, "notes": ["The bands, and so the gap, were made self-consistent with spin–orbit coupling, with no atom moved.", "The remaining notes are on the crystal's structure and ground state.", "Nearly all the compounds of At from which the hull is built are copies of like elements' compounds, so a missing competing phase is likelier than usual.", "Spin–orbit coupling, left out unless a result names it, is strong in At. In our r²SCAN tests it raised four astatides' formation energies by 0.2 eV per At atom, lowered KAtF₄'s by as much, and narrowed the astatides' gaps by up to 0.9 eV.", "With spin–orbit coupling a gap in r²SCAN+rVV10 is usually too narrow, so it needn't be nearer the real one than the gap without."], "caution": "The crystal's structure or ground state is in some doubt; see the notes after the results.", "values": {"r²SCAN_gap_without_the_coupling_eV": 0.21, "r²SCAN_gap_with_the_coupling_eV": 0.0}, "structure": {"cell": {"a": 4.157, "c": 31.943}, "sites": [["Lu", "6c", 0, 0, 0.3794], ["Si", "3a", 0, 0, 0], ["At", "6c", 0, 0, 0.222]], "relaxed_in": "r²SCAN+rVV10", "starting_structure": "a guess, made by putting other elements into a structure that a learned potential had relaxed, and scaling its cell"}, "ground_state": {"method": "r²SCAN+rVV10", "program": "dft", "energy_above_hull_meV_per_atom": 0, "magnetic_order": "none"}, "notes_on_the_results": {"notes": ["With the coupling any gap is under 0.05 eV in this functional, so there are no band edges to tell of.", "The remaining notes are on the crystal's structure and ground state.", "In r²SCAN+rVV10, a gap as narrow as this crystal's is often half the real one, or less.", "Spin–orbit coupling takes the ground state's density of states at the Fermi level from 0.00 to 0.08 per eV per atom."]}, "run_times": {"this_property": ["r²SCAN single point, 2 runs (5 atoms): 5 s (100 k-points) and 13 s (338 k-points) on 4 vCPUs (AMD EPYC).", "r²SCAN single point with band energies, 2 runs (5 atoms, 169 k-points): 7 s (bands at 8 k-points) and 30 s (bands at 89 k-points) on 4 vCPUs.", "r²SCAN+SOC single point with band energies (5 atoms, 100 k-points, with a search for the band edges over many further k-points): 83 s on 16 vCPUs (Intel Xeon).", "Together these used 26 vCPU-minutes."]}}